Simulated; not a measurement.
{"formula": "Ce2O3", "space_group": "Ia-3", "property": "infrared spectrum", "method": {"name": "r²SCAN+U (U = 1 eV on Ce), from the harmonic vibrations at Γ and the Born charges, with those charges from Berry phases, and with the electronic permittivity in HSE06", "program": "dft", "known_error": "In our tests of r²SCAN on 200 measured infrared and Raman lines of 41 crystals, half of the frequencies were within 1.6% and nine in ten within 7%, soft ones worst, but no intensity was compared with a measurement; none of those tests was on a magnet."}, "notes": ["In our tests HSE06's electronic permittivity was 5% below the measured one in MnO, and 7 to 25% below PBEsol+U's in four oxides.", "By symmetry, the optical modes are 4Ag + 4Eg + 14Tg, seen in Raman spectra alone; 16Tu, seen in infrared spectra alone; and 5Au + 5Eu, seen in neither.", "Only a few kinds of bond are examined in naming a mode's motion, so it may also stretch others.", "The lines are at their harmonic, transverse frequencies. Stability away from Γ wasn't calculated. Intensities are areas, averaged over directions and for a mole of the formula as it's written. A relative one has the largest as 100, and is null where symmetry forbids the line. Only the main shares of the kinetic energy are given.", "The remaining notes are on the crystal's structure and ground state.", "In our tests on UO₂, CeO₂ and CeF₃, the gap in r²SCAN+U was about 1 to 3 eV too narrow (against the measured gaps in Chen and Kaltsoyannis, J. Phys. Chem. C 126, 11426, 2022; Lukens et al., Chemical Science, 2023; and Itoh et al., Journal of Luminescence, 2009).", "r²SCAN+U can choose the wrong magnetic order, or give one to a crystal that really has none."], "caution": "Some of these results are doubtful; see the notes after them.", "values": {"infrared_active_lines": 16, "strongest_line_cm-1": 285, "its_intensity_km_per_mol": 1695, "total_intensity_km_per_mol": 4339, "highest_polar_longitudinal_frequency_cm-1": 540, "lines": [{"frequency_cm-1": 78, "symmetry": "Au", "relative_intensity": null, "raman_active": false, "kinetic_energy": "Ce 95%"}, {"frequency_cm-1": 82, "symmetry": "Tu", "relative_intensity": 0, "raman_active": false, "kinetic_energy": "Ce 94%"}, {"frequency_cm-1": 90, "symmetry": "Tg", "relative_intensity": null, "raman_active": true, "kinetic_energy": "Ce 95%"}, {"frequency_cm-1": 92, "symmetry": "Eu", "relative_intensity": null, "raman_active": false, "kinetic_energy": "Ce 95%"}, {"frequency_cm-1": 94, "symmetry": "Tg", "relative_intensity": null, "raman_active": true, "kinetic_energy": "Ce 96%"}, {"frequency_cm-1": 105, "symmetry": "Tu", "relative_intensity": 0, "raman_active": false, "kinetic_energy": "Ce 97%"}, {"frequency_cm-1": 114, "symmetry": "Ag", "relative_intensity": null, "raman_active": true, "kinetic_energy": "Ce 94%"}, {"frequency_cm-1": 122, "symmetry": "Tu", "relative_intensity": 0, "raman_active": false, "kinetic_energy": "Ce 97%"}, {"frequency_cm-1": 126, "symmetry": "Tu", "relative_intensity": 1, "raman_active": false, "kinetic_energy": "Ce 99%"}, {"frequency_cm-1": 126, "symmetry": "Tg", "relative_intensity": null, "raman_active": true, "kinetic_energy": "Ce 97%"}, {"frequency_cm-1": 141, "symmetry": "Tu", "relative_intensity": 0, "raman_active": false, "kinetic_energy": "Ce 95%"}, {"frequency_cm-1": 144, "symmetry": "Eg", "relative_intensity": null, "raman_active": true, "kinetic_energy": "Ce 95%"}, {"frequency_cm-1": 162, "symmetry": "Au", "relative_intensity": null, "raman_active": false, "kinetic_energy": "Ce 95%"}, {"frequency_cm-1": 170, "symmetry": "Tg", "relative_intensity": null, "raman_active": true, "kinetic_energy": "Ce 93%"}, {"frequency_cm-1": 172, "symmetry": "Tu", "relative_intensity": 0, "raman_active": false, "kinetic_energy": "Ce 89%"}, {"frequency_cm-1": 176, "symmetry": "Tg", "relative_intensity": null, "raman_active": true, "kinetic_energy": "Ce 94%"}, {"frequency_cm-1": 177, "symmetry": "Eu", "relative_intensity": null, "raman_active": false, "kinetic_energy": "Ce 93%"}, {"frequency_cm-1": 216, "symmetry": "Tu", "relative_intensity": 3, "raman_active": false, "kinetic_energy": "Ce 94%"}, {"frequency_cm-1": 228, "symmetry": "Tu", "relative_intensity": 82, "raman_active": false, "kinetic_energy": "O 87%", "motion": "stretches Ce–O"}, {"frequency_cm-1": 246, "symmetry": "Tu", "relative_intensity": 48, "raman_active": false, "kinetic_energy": "O 88%", "motion": "stretches Ce–O"}, {"frequency_cm-1": 247, "symmetry": "Au", "relative_intensity": null, "raman_active": false, "kinetic_energy": "O 95%", "motion": "stretches Ce–O"}, {"frequency_cm-1": 252, "symmetry": "Tg", "relative_intensity": null, "raman_active": true, "kinetic_energy": "O 95%", "motion": "stretches Ce–O"}, {"frequency_cm-1": 255, "symmetry": "Tu", "relative_intensity": 7, "raman_active": false, "kinetic_energy": "O 94%", "motion": "stretches Ce–O"}, {"frequency_cm-1": 255, "symmetry": "Tg", "relative_intensity": null, "raman_active": true, "kinetic_energy": "O 98%", "motion": "stretches Ce–O"}, {"frequency_cm-1": 267, "symmetry": "Eg", "relative_intensity": null, "raman_active": true, "kinetic_energy": "O 98%", "motion": "stretches Ce–O"}, {"frequency_cm-1": 271, "symmetry": "Tg", "relative_intensity": null, "raman_active": true, "kinetic_energy": "O 98%", "motion": "stretches Ce–O"}, {"frequency_cm-1": 278, "symmetry": "Tu", "relative_intensity": 1, "raman_active": false, "kinetic_energy": "O 98%"}, {"frequency_cm-1": 284, "symmetry": "Eu", "relative_intensity": null, "raman_active": false, "kinetic_energy": "O 96%", "motion": "stretches Ce–O"}, {"frequency_cm-1": 285, "symmetry": "Tu", "relative_intensity": 100, "raman_active": false, "kinetic_energy": "O 91%", "motion": "stretches Ce–O"}, {"frequency_cm-1": 290, "symmetry": "Ag", "relative_intensity": null, "raman_active": true, "kinetic_energy": "O 96%", "motion": "stretches Ce–O"}, {"frequency_cm-1": 301, "symmetry": "Tg", "relative_intensity": null, "raman_active": true, "kinetic_energy": "O 96%", "motion": "stretches Ce–O"}, {"frequency_cm-1": 302, "symmetry": "Eg", "relative_intensity": null, "raman_active": true, "kinetic_energy": "O 97%", "motion": "stretches Ce–O"}, {"frequency_cm-1": 310, "symmetry": "Tg", "relative_intensity": null, "raman_active": true, "kinetic_energy": "O 97%", "motion": "stretches Ce–O"}, {"frequency_cm-1": 317, "symmetry": "Eu", "relative_intensity": null, "raman_active": false, "kinetic_energy": "O 95%", "motion": "stretches Ce–O"}, {"frequency_cm-1": 326, "symmetry": "Tu", "relative_intensity": 6, "raman_active": false, "kinetic_energy": "O 98%", "motion": "stretches Ce–O"}, {"frequency_cm-1": 329, "symmetry": "Ag", "relative_intensity": null, "raman_active": true, "kinetic_energy": "O 98%", "motion": "stretches Ce–O"}, {"frequency_cm-1": 341, "symmetry": "Au", "relative_intensity": null, "raman_active": false, "kinetic_energy": "O 98%", "motion": "stretches Ce–O"}, {"frequency_cm-1": 349, "symmetry": "Tg", "relative_intensity": null, "raman_active": true, "kinetic_energy": "O 97%", "motion": "stretches Ce–O"}, {"frequency_cm-1": 356, "symmetry": "Tu", "relative_intensity": 2, "raman_active": false, "kinetic_energy": "O 99%", "motion": "stretches Ce–O"}, {"frequency_cm-1": 365, "symmetry": "Tg", "relative_intensity": null, "raman_active": true, "kinetic_energy": "O 99%", "motion": "stretches Ce–O"}, {"frequency_cm-1": 372, "symmetry": "Tu", "relative_intensity": 0, "raman_active": false, "kinetic_energy": "O 99%", "motion": "stretches Ce–O"}, {"frequency_cm-1": 448, "symmetry": "Au", "relative_intensity": null, "raman_active": false, "kinetic_energy": "O 96%", "motion": "stretches Ce–O"}, {"frequency_cm-1": 463, "symmetry": "Tg", "relative_intensity": null, "raman_active": true, "kinetic_energy": "O 97%", "motion": "stretches Ce–O"}, {"frequency_cm-1": 485, "symmetry": "Tu", "relative_intensity": 4, "raman_active": false, "kinetic_energy": "O 97%", "motion": "stretches Ce–O"}, {"frequency_cm-1": 495, "symmetry": "Ag", "relative_intensity": null, "raman_active": true, "kinetic_energy": "O 100%", "motion": "stretches Ce–O"}, {"frequency_cm-1": 504, "symmetry": "Eg", "relative_intensity": null, "raman_active": true, "kinetic_energy": "O 100%", "motion": "stretches Ce–O"}, {"frequency_cm-1": 510, "symmetry": "Tg", "relative_intensity": null, "raman_active": true, "kinetic_energy": "O 97%", "motion": "stretches Ce–O"}, {"frequency_cm-1": 511, "symmetry": "Eu", "relative_intensity": null, "raman_active": false, "kinetic_energy": "O 97%", "motion": "stretches Ce–O"}]}, "structure": {"cell": {"a": 11.23}, "sites": [["Ce", "8a", 0, 0, 0], ["Ce", "24d", 0.279, 0, 0.25], ["O", "48e", 0.101, 0.1394, 0.6292]], "relaxed_in": "r²SCAN+U (U = 1 eV on Ce)", "starting_structure": "a calculated one from the Materials Project"}, "ground_state": {"method": "r²SCAN+U", "program": "dft", "energy_above_hull_meV_per_atom": 0, "magnetic_order": "ferromagnetic", "kind_of_order_is_decided_in_this_method": false}, "notes_on_the_results": {"notes": ["The second strongest line, at 228 cm⁻¹, is 82% as strong as the strongest, so a small error could make them change places.", "The Born charges, as means over directions and each element's atoms, are 3.87 for Ce and −2.58 for O. A line's dipole needn't follow from the mean Born charges, since their principal values run from 2.96 to 4.55 for Ce. A flat surface's strongest phonon polariton, at which the permittivity is −1, lies at 508 cm⁻¹, and most of its motion is that of lines of higher frequency than the one at 285 cm⁻¹.", "The remaining notes are on the crystal's structure and ground state.", "The magnetic order is undecided, since the lowest states are too close to rank with confidence.", "The electrons with a U may settle in several states, and the search for others didn't end, so a lower one may have been missed."]}, "run_times": {"this_property": ["r²SCAN+U finite-difference Γ-point phonons with their ground state (40 atoms, 4×4×4 k-mesh, spin-polarised): 2.4 h on 16 vCPUs (Intel Xeon).", "r²SCAN+U single point with Berry-phase polarisation, 11 runs (40 atoms, 4×4×4 k-mesh, spin-polarised): 5.3 to 37 min each on 16 vCPUs (Intel Xeon), summing to 4.9 h.", "HSE06 single point (40 atoms, 3×3×3 k-mesh, spin-polarised): 38 min on 16 vCPUs (Intel Xeon).", "HSE06 DFPT permittivity and Born charges with their ground state (40 atoms, 3×3×3 k-mesh, spin-polarised): 2.6 h on 32 vCPUs (Intel Xeon).", "Together these used 211 vCPU-hours."]}}